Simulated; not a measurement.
{"series": "Y on Zn in InGaZnO₄", "what_changes": "the dopant's concentration, and with it the shape of its ordered array", "about": "These values are gathered from the members' own records, and the series may have further members that aren't given here. A pair of members is compared in the methods that have both. The methods disagree on it if two put it in opposite orders, each by more than any stated margin, and it's otherwise too close to tell if one is within that margin. Signs are counted likewise. A percentage is null where the mean size is within the margin. Agreement between methods doesn't show that they're right.", "quantities": [{"quantity": "free electrons for each dopant, with holes negative", "methods_and_checks": ["Plane-wave PAW calculations in VASP 6.6.1 (our patched build) of ordered supercells with the undoped lattice, on r²SCAN's structures (with rVV10 in a layered host), with no spin–orbit coupling. Our own script unfolds their bands onto the host's."], "members": [{"member": "6.25% of the Zn sites (7.7×10²⁰ cm⁻³)", "r²SCAN": 1.0, "LAK": 1.0}, {"member": "11.1% of the Zn sites (1.4×10²¹ cm⁻³)", "HSE06": 1.0, "r²SCAN": 1.0, "TASK": 1.0, "LAK": 1.0}, {"member": "25% of the Zn sites (3.1×10²¹ cm⁻³)", "note": "In HSE06, r²SCAN, TASK and LAK a band edge isn't well defined.", "HSE06": 1.0, "r²SCAN": 1.0, "TASK": 1.0, "LAK": 1.0}], "agreement": {"margin": 0.15, "all methods": {"on_each_member's_sign": {"agree": 3, "disagree": 0}, "on_each_pair's_order": {"agree": 0, "disagree": 0, "too_close_to_tell": 3}}, "LAK against r²SCAN": {"on_each_member's_sign": {"agree": 3, "disagree": 0}, "on_each_pair's_order": {"agree": 0, "disagree": 0, "too_close_to_tell": 3}, "mean_difference": 0.0, "mean_absolute_difference_as_percent_of_the_mean_size": 0.0, "mean_absolute_difference_in_changes_between_members_as_percent_of_their_mean_size": null}, "HSE06 against r²SCAN": {"on_each_member's_sign": {"agree": 2, "disagree": 0}, "on_each_pair's_order": {"agree": 0, "disagree": 0, "too_close_to_tell": 1}, "mean_difference": 0.0, "mean_absolute_difference_as_percent_of_the_mean_size": 0.0, "mean_absolute_difference_in_changes_between_members_as_percent_of_their_mean_size": null}, "TASK against r²SCAN": {"on_each_member's_sign": {"agree": 2, "disagree": 0}, "on_each_pair's_order": {"agree": 0, "disagree": 0, "too_close_to_tell": 1}, "mean_difference": 0.0, "mean_absolute_difference_as_percent_of_the_mean_size": 0.0, "mean_absolute_difference_in_changes_between_members_as_percent_of_their_mean_size": null}}}, {"quantity": "the change in the gap between the host's band edges, at the undoped lattice, in eV", "methods_and_checks": ["Plane-wave PAW calculations in VASP 6.6.1 (our patched build) of ordered supercells with the undoped lattice, on r²SCAN's structures (with rVV10 in a layered host), with no spin–orbit coupling. Our own script unfolds their bands onto the host's. None of these functionals has the carriers' dynamical screening, which narrows a real doped crystal's gap, and only the hybrid has part of their exchange. The gap's narrowing by carriers missed our check: for Si in β-Ga₂O₃ and Zn in GaAs, HSE06 gave only about 12% of that inferred from measurements, and the meta-GGAs about 5%. For 11 isovalent dopants in tetrahedral hosts and In₂O₃, HSE06's change of gap, with the lattice free, always had the measured sign, and a median error of 0.02 eV, or 18% (15 to 34% in the meta-GGAs). It missed our check on the differences between one host's dopants. The array's shape matters. For 147 dopants in two shapes of cell, scaled to one concentration, r²SCAN's change of gap differed by a median of 0.012 eV (28% of it), and for one in ten by over 0.04 eV, or more than its own size. The edges are the host's own, at 0.33 of the way from Γ to Z and at Γ, and each is the mean of any states that the dopant splits, at one k-point of the cell. Its own states, a split-off one or another valley may lie further into the gap."], "members": [{"member": "6.25% of the Zn sites (7.7×10²⁰ cm⁻³)", "r²SCAN": 0.084, "LAK": 0.092}, {"member": "11.1% of the Zn sites (1.4×10²¹ cm⁻³)", "HSE06": 0.034, "r²SCAN": 0.185, "TASK": 0.161, "LAK": 0.202}, {"member": "25% of the Zn sites (3.1×10²¹ cm⁻³)", "note": "In HSE06, r²SCAN, TASK and LAK a band edge isn't well defined."}], "agreement": {"margin": 0.01, "all methods": {"on_each_member's_sign": {"agree": 2, "disagree": 0}, "on_each_pair's_order": {"agree": 1, "disagree": 0}}, "LAK against r²SCAN": {"on_each_member's_sign": {"agree": 2, "disagree": 0}, "on_each_pair's_order": {"agree": 1, "disagree": 0}, "mean_difference": 0.0125, "mean_absolute_difference_as_percent_of_the_mean_size": 9.3, "mean_absolute_difference_in_changes_between_members_as_percent_of_their_mean_size": 8.9}}}, {"quantity": "the change in the gap once the lattice is free, in eV", "methods_and_checks": ["Plane-wave PAW calculations in VASP 6.6.1 (our patched build) of ordered supercells with the undoped lattice, on r²SCAN's structures (with rVV10 in a layered host), with no spin–orbit coupling. Our own script unfolds their bands onto the host's. None of these functionals has the carriers' dynamical screening, which narrows a real doped crystal's gap, and only the hybrid has part of their exchange. The gap's narrowing by carriers missed our check: for Si in β-Ga₂O₃ and Zn in GaAs, HSE06 gave only about 12% of that inferred from measurements, and the meta-GGAs about 5%. For 11 isovalent dopants in tetrahedral hosts and In₂O₃, HSE06's change of gap, with the lattice free, always had the measured sign, and a median error of 0.02 eV, or 18% (15 to 34% in the meta-GGAs). It missed our check on the differences between one host's dopants. The array's shape matters. For 147 dopants in two shapes of cell, scaled to one concentration, r²SCAN's change of gap differed by a median of 0.012 eV (28% of it), and for one in ten by over 0.04 eV, or more than its own size. The edges are the host's own, at 0.33 of the way from Γ to Z and at Γ, and each is the mean of any states that the dopant splits, at one k-point of the cell. Its own states, a split-off one or another valley may lie further into the gap. To that is added the undoped host's change of gap, in r²SCAN, under the strain that would free the doped cell."], "members": [{"member": "6.25% of the Zn sites (7.7×10²⁰ cm⁻³)", "r²SCAN": 0.036, "LAK": 0.044}, {"member": "11.1% of the Zn sites (1.4×10²¹ cm⁻³)", "HSE06": -0.052, "r²SCAN": 0.1, "TASK": 0.075, "LAK": 0.117}, {"member": "25% of the Zn sites (3.1×10²¹ cm⁻³)", "note": "In HSE06, r²SCAN, TASK and LAK a band edge isn't well defined."}], "agreement": {"margin": 0.01, "all methods": {"on_each_member's_sign": {"agree": 1, "disagree": 1}, "on_each_pair's_order": {"agree": 1, "disagree": 0}}, "LAK against r²SCAN": {"on_each_member's_sign": {"agree": 2, "disagree": 0}, "on_each_pair's_order": {"agree": 1, "disagree": 0}, "mean_difference": 0.0125, "mean_absolute_difference_as_percent_of_the_mean_size": 18.4, "mean_absolute_difference_in_changes_between_members_as_percent_of_their_mean_size": 14.1}}}, {"quantity": "the Fermi level's depth into the conduction band, in eV", "methods_and_checks": ["Plane-wave PAW calculations in VASP 6.6.1 (our patched build) of ordered supercells with the undoped lattice, on r²SCAN's structures (with rVV10 in a layered host), with no spin–orbit coupling. Our own script unfolds their bands onto the host's. The rise of the absorption edge, or of the Fermi level over the valence edge, missed our check: for 10 donors in oxides and GaN, HSE06's was always above the measured one, by a median of 0.24 eV, or 82%, and the meta-GGAs' by 0.23 to 0.29 eV. It had the right order in 39 of the 41 pairs of one lab's samples that differ by over 0.05 eV. Between two shapes of cell, for 120 donors and acceptors in r²SCAN, the dopant's effect on the Fermi level differed by a median of 0.006 eV (2% of its depth), and for one in ten by over 0.04 eV (9%). Its effect on the mass differed by under 4% of the mass for nine in ten."], "members": [{"member": "6.25% of the Zn sites (7.7×10²⁰ cm⁻³)", "r²SCAN": 0.983, "LAK": 0.954}, {"member": "11.1% of the Zn sites (1.4×10²¹ cm⁻³)", "HSE06": 1.348, "r²SCAN": 1.312, "TASK": 1.234, "LAK": 1.282}, {"member": "25% of the Zn sites (3.1×10²¹ cm⁻³)", "note": "In HSE06, r²SCAN, TASK and LAK a band edge isn't well defined.", "HSE06": 2.054, "r²SCAN": 1.926, "TASK": 1.871, "LAK": 1.893}], "agreement": {"margin": 0.03, "all methods": {"on_each_member's_sign": {"agree": 3, "disagree": 0}, "on_each_pair's_order": {"agree": 3, "disagree": 0}}, "LAK against r²SCAN": {"on_each_member's_sign": {"agree": 3, "disagree": 0}, "on_each_pair's_order": {"agree": 3, "disagree": 0}, "mean_difference": -0.0307, "mean_absolute_difference_as_percent_of_the_mean_size": 2.2, "mean_absolute_difference_in_changes_between_members_as_percent_of_their_mean_size": 0.4}, "HSE06 against r²SCAN": {"on_each_member's_sign": {"agree": 2, "disagree": 0}, "on_each_pair's_order": {"agree": 1, "disagree": 0}, "mean_difference": 0.082, "mean_absolute_difference_as_percent_of_the_mean_size": 5.1, "mean_absolute_difference_in_changes_between_members_as_percent_of_their_mean_size": 15.0}, "TASK against r²SCAN": {"on_each_member's_sign": {"agree": 2, "disagree": 0}, "on_each_pair's_order": {"agree": 1, "disagree": 0}, "mean_difference": -0.0665, "mean_absolute_difference_as_percent_of_the_mean_size": 4.1, "mean_absolute_difference_in_changes_between_members_as_percent_of_their_mean_size": 3.7}}}, {"quantity": "the electrons' optical mass, in free electron masses", "methods_and_checks": ["Plane-wave PAW calculations in VASP 6.6.1 (our patched build) of ordered supercells with the undoped lattice, on r²SCAN's structures (with rVV10 in a layered host), with no spin–orbit coupling. Our own script unfolds their bands onto the host's. The masses missed our check against measured plasma energies: for 10 pairs of host and dopant, HSE06's median error was 32%, and the meta-GGAs' 19 to 34%. In HSE06, Mo in In₂O₃ got no mass, and counts as a miss. P in Ge was within 1%, Sn in In₂O₃ about 10% too light, C in GaAs 45% too heavy, and Nb in SrTiO₃ 65% too light. Two labs' masses for Al in ZnO themselves differ by a factor of 1.8. Between two shapes of cell, for 120 donors and acceptors in r²SCAN, the dopant's effect on the Fermi level differed by a median of 0.006 eV (2% of its depth), and for one in ten by over 0.04 eV (9%). Its effect on the mass differed by under 4% of the mass for nine in ten."], "members": [{"member": "6.25% of the Zn sites (7.7×10²⁰ cm⁻³)", "r²SCAN": 0.394, "LAK": 0.397}, {"member": "11.1% of the Zn sites (1.4×10²¹ cm⁻³)", "HSE06": 0.444, "r²SCAN": 0.467, "TASK": 0.474, "LAK": 0.467}, {"member": "25% of the Zn sites (3.1×10²¹ cm⁻³)", "note": "In HSE06, r²SCAN, TASK and LAK a band edge isn't well defined.", "HSE06": 0.61, "r²SCAN": 0.654, "TASK": 0.646, "LAK": 0.644}], "agreement": {"margin": 0.05, "all methods": {"on_each_member's_sign": {"agree": 3, "disagree": 0}, "on_each_pair's_order": {"agree": 3, "disagree": 0}}, "LAK against r²SCAN": {"on_each_member's_sign": {"agree": 3, "disagree": 0}, "on_each_pair's_order": {"agree": 3, "disagree": 0}, "mean_difference": -0.00233, "mean_absolute_difference_as_percent_of_the_mean_size": 0.9, "mean_absolute_difference_in_changes_between_members_as_percent_of_their_mean_size": 5.0}, "HSE06 against r²SCAN": {"on_each_member's_sign": {"agree": 2, "disagree": 0}, "on_each_pair's_order": {"agree": 1, "disagree": 0}, "mean_difference": -0.0335, "mean_absolute_difference_as_percent_of_the_mean_size": 6.0, "mean_absolute_difference_in_changes_between_members_as_percent_of_their_mean_size": 11.2}, "TASK against r²SCAN": {"on_each_member's_sign": {"agree": 2, "disagree": 0}, "on_each_pair's_order": {"agree": 1, "disagree": 0}, "mean_difference": -0.0005, "mean_absolute_difference_as_percent_of_the_mean_size": 1.3, "mean_absolute_difference_in_changes_between_members_as_percent_of_their_mean_size": 8.0}}}, {"quantity": "the electrons' optical mass over that of the undoped host's rigid bands with as many, less one, in %", "methods_and_checks": ["Plane-wave PAW calculations in VASP 6.6.1 (our patched build) of ordered supercells with the undoped lattice, on r²SCAN's structures (with rVV10 in a layered host), with no spin–orbit coupling. Our own script unfolds their bands onto the host's. Between two shapes of cell, for 120 donors and acceptors in r²SCAN, the dopant's effect on the Fermi level differed by a median of 0.006 eV (2% of its depth), and for one in ten by over 0.04 eV (9%). Its effect on the mass differed by under 4% of the mass for nine in ten."], "members": [{"member": "6.25% of the Zn sites (7.7×10²⁰ cm⁻³)", "r²SCAN": 1.0, "LAK": 1.0}, {"member": "11.1% of the Zn sites (1.4×10²¹ cm⁻³)", "HSE06": -2.0, "r²SCAN": 0.0, "TASK": 0.0, "LAK": 1.0}, {"member": "25% of the Zn sites (3.1×10²¹ cm⁻³)", "note": "In HSE06, r²SCAN, TASK and LAK a band edge isn't well defined.", "HSE06": -4.0, "r²SCAN": 0.0, "TASK": -1.0, "LAK": 0.0}], "agreement": {"margin": 8.0, "all methods": {"on_each_member's_sign": {"agree": 0, "disagree": 0, "too_close_to_tell": 3}, "on_each_pair's_order": {"agree": 0, "disagree": 0, "too_close_to_tell": 3}}, "LAK against r²SCAN": {"on_each_member's_sign": {"agree": 0, "disagree": 0, "too_close_to_tell": 3}, "on_each_pair's_order": {"agree": 0, "disagree": 0, "too_close_to_tell": 3}, "mean_difference": 0.333, "mean_absolute_difference_as_percent_of_the_mean_size": null, "mean_absolute_difference_in_changes_between_members_as_percent_of_their_mean_size": null}, "HSE06 against r²SCAN": {"on_each_member's_sign": {"agree": 0, "disagree": 0, "too_close_to_tell": 2}, "on_each_pair's_order": {"agree": 0, "disagree": 0, "too_close_to_tell": 1}, "mean_difference": -3.0, "mean_absolute_difference_as_percent_of_the_mean_size": null, "mean_absolute_difference_in_changes_between_members_as_percent_of_their_mean_size": null}, "TASK against r²SCAN": {"on_each_member's_sign": {"agree": 0, "disagree": 0, "too_close_to_tell": 2}, "on_each_pair's_order": {"agree": 0, "disagree": 0, "too_close_to_tell": 1}, "mean_difference": -0.5, "mean_absolute_difference_as_percent_of_the_mean_size": null, "mean_absolute_difference_in_changes_between_members_as_percent_of_their_mean_size": null}}}, {"quantity": "the rise of the vertical absorption edge with electrons, at the undoped lattice, in eV", "methods_and_checks": ["Plane-wave PAW calculations in VASP 6.6.1 (our patched build) of ordered supercells with the undoped lattice, on r²SCAN's structures (with rVV10 in a layered host), with no spin–orbit coupling. Our own script unfolds their bands onto the host's. None of these functionals has the carriers' dynamical screening, which narrows a real doped crystal's gap, and only the hybrid has part of their exchange. The rise of the absorption edge, or of the Fermi level over the valence edge, missed our check: for 10 donors in oxides and GaN, HSE06's was always above the measured one, by a median of 0.24 eV, or 82%, and the meta-GGAs' by 0.23 to 0.29 eV. It had the right order in 39 of the 41 pairs of one lab's samples that differ by over 0.05 eV."], "members": [{"member": "6.25% of the Zn sites (7.7×10²⁰ cm⁻³)", "r²SCAN": 1.069, "LAK": 1.048}, {"member": "11.1% of the Zn sites (1.4×10²¹ cm⁻³)", "HSE06": 1.39, "r²SCAN": 1.506, "TASK": 1.406, "LAK": 1.493}, {"member": "25% of the Zn sites (3.1×10²¹ cm⁻³)", "note": "In HSE06, r²SCAN, TASK and LAK a band edge isn't well defined."}], "agreement": {"margin": 0.03, "all methods": {"on_each_member's_sign": {"agree": 2, "disagree": 0}, "on_each_pair's_order": {"agree": 1, "disagree": 0}}, "LAK against r²SCAN": {"on_each_member's_sign": {"agree": 2, "disagree": 0}, "on_each_pair's_order": {"agree": 1, "disagree": 0}, "mean_difference": -0.017, "mean_absolute_difference_as_percent_of_the_mean_size": 1.3, "mean_absolute_difference_in_changes_between_members_as_percent_of_their_mean_size": 1.8}}}, {"quantity": "the lattice's mean linear strain over the dopants' density, in Å³", "methods_and_checks": ["r²SCAN in VASP 6.6.1 (our patched build): the stress of an ordered supercell, relaxed at the undoped lattice, over the host's stiffness. Against measured lattices, for 17 dopants in Si, Ge, diamond, GaAs, GaSb and two oxides, the median error in the strain over the dopants' density was 0.25 Å³, or 9%, with every sign right, which passed our check. In those oxides, Nb's in SrTiO₃ was 1% too large, and Sn's in In₂O₃ 37% too small. It has no layered host."], "members": [{"member": "6.25% of the Zn sites (7.7×10²⁰ cm⁻³)", "r²SCAN": 4.7}, {"member": "11.1% of the Zn sites (1.4×10²¹ cm⁻³)", "r²SCAN": 4.74}, {"member": "25% of the Zn sites (3.1×10²¹ cm⁻³)", "note": "In HSE06, r²SCAN, TASK and LAK a band edge isn't well defined.", "r²SCAN": 4.84}]}]}